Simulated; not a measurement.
{"formula": "RbUOSe2", "space_group": "P2_1/m", "property": "Bader charges", "method": {"name": "r²SCAN+rVV10, with Bader's analysis of the density", "program": "our DFT code", "known_error": "In our tests on over 100 crystals, our DFT code's and VASP's mean charges of an element differed by 0.01 e in the median, and by about 0.3 e at most, in perchlorates, where our DFT code's match a calculation with all the electrons."}, "notes": ["Sites are numbered by element in the order of the structure's list, and are given only where an element's atoms differ by 0.05 e or more.", "A Bader charge is not an oxidation state: in a salt it's usually smaller, and in an alloy it also counts how the atoms share the space.", "Our own script averages the atoms' charges, and gives any maximum of the density on a bond between two like atoms of a non-metal or metalloid to those atoms.", "The values leave out spin–orbit coupling.", "The remaining notes are on the crystal's structure and ground state.", "A partly filled 5f shell has several states in r²SCAN, and a calculation can end in one that is up to 0.1 eV per atom above the lowest, with another gap and another ranking of the magnetic orders.", "The ground state's moments on uranium are the spins alone, without the orbital moments that spin–orbit coupling brings. The real moments on uranium, and their order, may be quite different, or they may vanish.", "r²SCAN puts the filled 5f levels of uranium too high and the empty ones too low, so the real gap may be much wider than r²SCAN's.", "With spin–orbit coupling a gap in r²SCAN+rVV10 is usually too narrow, so it needn't be nearer the real one than the gap without.", "r²SCAN+rVV10 can choose the wrong magnetic order, or give one to a crystal that really has none."], "values": {"mean_charges_e": {"Rb": 0.85, "U": 2.26, "O": -1.05, "Se": -1.03}, "charges_of_unlike_sites_e": {"Se1": -1.06, "Se2": -1.0}, "mean_basin_volumes_Å3": {"Rb": 28.2, "U": 19.4, "O": 18.4, "Se": 38.9}}, "structure": {"cell": {"a": 7.642, "b": 4.255, "c": 9.183, "beta": 105.4}, "sites": [["Rb", "2e", 0.1843, 0.25, 0.316], ["U", "2e", 0.3095, 0.25, 0.8244], ["O", "2e", 0.0609, 0.25, 0.7656], ["Se", "2e", 0.6605, 0.25, 0.3651], ["Se", "2e", 0.6918, 0.25, 0.9601]], "relaxed_in": "r²SCAN+rVV10", "starting_structure": "a calculated one from the Alexandria database"}, "ground_state": {"method": "r²SCAN+rVV10", "program": "our DFT code", "energy_above_hull_meV_per_atom": 70, "magnetic_order": "antiferromagnetic"}, "run_times": {"this_property": ["Our DFT code, r²SCAN+rVV10 single point with Bader charges (20 atoms, 72 k-points, spin-polarised): 46 s on 16 vCPUs (AMD EPYC)."]}}